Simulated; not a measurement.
{"formula": "Ag4Au7Zn", "space_group": "P-1", "property": "orbital make-up of the electronic states", "method": {"name": "r²SCAN, with Löwdin's projections of the states", "program": "our DFT code", "known_error": "In our tests on 61 crystals, our DFT code and VASP agreed within 0.05 eV on a centre and 1 point on a share nine times in ten, but another choice of orbitals often changes a share by 10 to 60% of itself, and typically moves a centre by 0.1 eV, or by 0.3 for an early metal's d and 0.7 for a metal's p."}, "notes": ["Our DFT code projects the states on free atoms' orbitals, made orthogonal by Löwdin's method, and our own script averages over energy, so counts and shares are approximate.", "A shell's centre is the mean energy of the middle 80% of its filled states, over all its element's atoms, and its marks are the means around their 10% and 90% points. Its count includes its share of the bonds, so a formally empty shell has one too.", "In our tests against measurement (in arXiv:1505.05245 and arXiv:2007.11150), r²SCAN put the d states of Zn and Cd 1.6 to 3.2 eV too high.", "Energies are from the Fermi level, and states are counted down to −12 eV, or −17 for Zn 3d. A shell may have gaps between its marks, so its centre is a mean and needn't be a level. Weight in a distant band can pull a mark far out, and the centre too.", "Densities of states are of both spins, and are converged to about 5%, except beside narrow peaks and in dips. Those at the Fermi level are averaged over about 0.1 eV, so beside a steep edge they take in its tail.", "These states are calculated without spin–orbit coupling, which would split Au 5d."], "caution": "Some of these results are doubtful; see the notes after them.", "structure": {"cell": {"a": 5.159, "b": 5.705, "c": 7.544, "alpha": 75.22, "beta": 86.27, "gamma": 87.44}, "sites": [["Ag", "2i", 0.1741, 0.5779, 0.3162], ["Ag", "2i", 0.1755, 0.0757, 0.3345], ["Au", "1a", 0, 0, 0], ["Au", "2i", 0.2588, 0.4194, 0.9914], ["Au", "2i", 0.3199, 0.1833, 0.6716], ["Au", "2i", 0.3323, 0.6962, 0.6391], ["Zn", "1d", 0.5, 0, 0]], "relaxed_in": "r²SCAN", "starting_structure": "a calculated one from the Alexandria database"}, "values": {"filled_shells": {"Ag 4d": {"electrons_per_atom": 9.9, "centre_eV": -4.53, "lower_mark_eV": -6.1, "upper_mark_eV": -3.0}, "Au 5d": {"electrons_per_atom": 9.8, "centre_eV": -4.34, "lower_mark_eV": -6.2, "upper_mark_eV": -2.6}, "Zn 3d": {"electrons_per_atom": 10.0, "centre_eV": -7.64, "lower_mark_eV": -7.9, "upper_mark_eV": -6.5}}, "states_at_the_fermi_level_per_eV_per_atom": 0.27, "mean_states_per_eV_per_atom_in_ranges_from_the_fermi_level": {"−1.5 to 0 eV": 0.26, "−0.3 to 0 eV": 0.27, "0 to 0.3 eV": 0.28, "0 to 1.5 eV": 0.26}, "shares_at_the_fermi_level_percent": {"Au 5d": 16, "Ag 4d": 5, "the rest": 78}, "states_at_the_fermi_level_per_eV_per_atom_of_its_element": {"Ag 4d": 0.04, "Au 5d": 0.075, "Zn 3d": 0.005}}, "ground_state": {"method": "r²SCAN", "program": "our DFT code", "energy_above_hull_meV_per_atom": 66, "magnetic_order": "none"}, "notes_on_the_results": {"notes": ["Within 1.5 eV of the Fermi level the density of states, per eV and atom and averaged over about 0.1 eV, is highest (0.28) at +0.50 eV. Within 1.5 eV of the Fermi level it is lowest (0.24) at +1.20 eV.", "The rest of the states lies in shells that aren't named, such as most elements' outer s, or in no orbital, as between the atoms. At the Fermi level it is so large that the named shells are a poor description. Most metals' empty p shells aren't projected on, so their neighbours' counts and shares take in part of that weight."]}, "run_times": {"this_property": ["Our DFT code, r²SCAN single point with density of states (12 atoms, 245 k-points, 1,404-point k-mesh for the density of states): 2.2 min on 16 vCPUs (Intel Xeon)."]}}